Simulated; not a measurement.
{"formula": "K2SmYS4", "space_group": "P2/m", "property": "band gap", "method": {"name": "HSE06, without phonons or spin–orbit coupling", "program": "our DFT code", "known_error": "In our tests on six semiconductors with 4f electrons in the core, HSE06's gap was narrower than the measured one, mostly an edge of absorption, by 0.35 eV on average and by up to 0.6."}, "notes": ["Real 4f levels can lie within the gap, and absorb light below it.", "Coordinates of k are in the reciprocal axes of the conventional cell.", "The remaining notes are on the crystal's structure and ground state.", "Sm is calculated as trivalent, with its 4f electrons held in the core, so their moment and levels are left out. Its PAW file is pslibrary's, regenerated with an added f projector that was set by agreement with VASP.", "Sm's empty 4f level may really lie below the conduction band, and narrow the gap."], "values": {"band_gap_eV": 3.2, "gap_type": "direct", "valence_top_at": "Γ", "conduction_bottom_at": "Γ", "least_direct_gap_eV": 3.2}, "structure": {"cell": {"a": 7.047, "b": 4.068, "c": 7.644, "beta": 107.9}, "sites": [["K", "1a", 0, 0, 0], ["K", "1e", 0.5, 0.5, 0], ["Sm", "1f", 0, 0.5, 0.5], ["Y", "1g", 0.5, 0, 0.5], ["S", "2m", 0.2403, 0, 0.7074], ["S", "2n", 0.2692, 0.5, 0.2947]], "relaxed_in": "r²SCAN+rVV10", "starting_structure": "a calculated one from the Alexandria database"}, "ground_state": {"method": "r²SCAN+rVV10", "program": "our DFT code", "energy_above_hull_meV_per_atom": 2, "band_gap_eV": 2.59, "magnetic_order_without_4f_moments": "none"}, "notes_on_the_results": {"notes": ["The conduction bands are as low at the zone-boundary point k = (0.5, 0.5, −0.5), to within 0.01 eV."]}, "run_times": {"this_property": ["Our DFT code, HSE06 single point with band energies (8 atoms, 50 k-points, bands at 5 k-points): 58 s on 16 vCPUs (Intel Xeon)."]}}